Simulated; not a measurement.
{"conductor": "W (bcc)", "boundary": "Σ3 (110) twist boundary", "disorientation_deg": 60.0, "guest": "C", "series": ["The resistance that guests add to the Σ3 (110) twist boundary of W (bcc)", "The resistance that C adds to conductors' grain boundaries"], "method": "Landauer transmission at zero bias between two semi-infinite perfect crystals, from plane-wave PAW DFT in our DFT code, in r²SCAN, PBEsol, LAK (the meta-GGA of Lebeda, Aschebrock and Kümmel) and PBEsol+SOC (with spin–orbit coupling), all on one structure. The junction's potential comes from a slab of 70 atoms, with about 15 Å or more of each crystal, k-points that span 38 Å or more, a Gaussian smearing of 0.1 eV and no search for lower electronic states. Each crystal's potential comes from a bulk run of its own. The plane waves fade out smoothly around 390 eV in r²SCAN, 390 eV in PBEsol, 570 eV in LAK and 390 eV in PBEsol+SOC. The conductance per area, G, is averaged over the electrons' energies at 300 K, with the atoms at rest, and is summed over 1,817 inequivalent k-points in r²SCAN, which the program refined. With G₁ and G₂ the perfect crystals' ballistic conductances, the specific resistance is 1/G − (1/G₁ + 1/G₂)/2, a formula that takes the arriving electrons' directions to be randomised. 1 fΩ m² is 10⁻¹⁵ Ω m². Those sizes and methods are of the cell with 4.69 guests per nm². The clean boundary has the same cutoffs, in its own repeat.", "structure_found_by": "The clean boundary is flat, ordered and at 0 K. 3,055 trials on interatomic potentials, ranked by the learned potential PET-MAD, proposed its forms. r²SCAN relaxed the best in a periodic bicrystal, whose boundaries are about 15 Å apart, and this is the lowest that ended soundly, or the simplest that ties with it. It was then set between two perfect crystals at r²SCAN's lattice, which were held at the offset of that bicrystal's grains, and r²SCAN relaxed the 20 Å between them again, in a slab with about 7 Å or more of each. At 1.17 guests per nm², a learned potential proposed the guest's sites, r²SCAN relaxed 7 of them, and the lowest sound one was taken. Each denser cell starts from that site in a smaller repeat, with no new search, so it needn't be the lowest form at its coverage, and whether it would form wasn't calculated. Every cell was relaxed as a bicrystal with guests at one of its two boundaries, whose grains could part and slide, and then between perfect crystals as the clean one was. The guests are an ordered array, and not a random one. The dilute guest had no moment over 0.1 μB, so no cell has spin.", "tests": "On 15 ordered grain boundaries in 11 conductors, 25 Å of each crystal in the slab changed the resistance by at most 0.5%. Relaxing a region about 10 Å thicker around each of those boundaries changed its resistance by at most 2%. As a second code, SIESTA with TBtrans repeated 200 of our smaller ordered boundaries in PBEsol, on the same structures and by the same formula. Of those, 95 had a guest, and 183 were drawn at random. It gave no result on 2 more. Our DFT code's whole resistance differed from SIESTA's by a median 1.3%, and by at most 20%. In seven null tests, in which the guest was the host's own atom in a shaken supercell, the resistance came within 1.5% of the clean boundary's, and our margin for a real change is twice that. Without the refined run, what the guests add in the main method moved by a median 0.2% of the clean boundary's resistance, and by at most 3%, in 51 cells of 19 cases. A null test at copper's coherent twin was then 3.6% off, so without that run the margin is 7% at a boundary that reflects under a tenth.", "lab_check": "We found no usable measurement of what a known amount of an impurity adds to a boundary's resistance. On elemental metals' clean boundaries this method missed its lab check, as in earlier studies, since real polycrystals resisted up to several times as much.", "the_dilute_site": {"about": "In r²SCAN, PBEsol and RPBE, on r²SCAN's structures, scaled to each method's lattice, at a fixed length and at 0 K. A negative energy favours the boundary over the guest's lowest site in the bulk. In 20 tests, twice the area moved such an energy by about 0.04 eV on average (3 to 6% of the mean size), and by 0.2 eV at most. The lab check above isn't of these energies.", "sort": "an added atom", "distance_from_the_boundary's_plane_A": 0.08, "segregation_energy_eV": {"r²SCAN": -1.61, "PBEsol": -1.57, "RPBE": -1.47}}, "by_coverage": [{"guests_per_nm2": 1.17, "guests'_spacing_along_their_rows_and_between_those_A": [9.5, 9.0], "doubts": ["Some of these results are doubtful; see the notes after them."], "results": {"r²SCAN": {"specific_resistance_fOhm_m2": 1.36, "conductance_per_fOhm_m2": 0.3837, "perfect_crystal's_ballistic_conductance_per_fOhm_m2": 0.803, "percent_of_channels_reflected": 52.2, "percent_that_must_reflect_for_want_of_a_channel_at_the_same_wavevector_of_this_cell": 11.0, "program's_estimate_of_the_k_sum's_error_in_the_conductance_percent": 0.7}, "PBEsol": {"specific_resistance_fOhm_m2": 1.27, "conductance_per_fOhm_m2": 0.417, "perfect_crystal's_ballistic_conductance_per_fOhm_m2": 0.885, "percent_of_channels_reflected": 52.9, "percent_that_must_reflect_for_want_of_a_channel_at_the_same_wavevector_of_this_cell": 12.0, "program's_estimate_of_the_k_sum's_error_in_the_conductance_percent": 0.7}, "LAK": {"specific_resistance_fOhm_m2": 1.62, "conductance_per_fOhm_m2": 0.328, "perfect_crystal's_ballistic_conductance_per_fOhm_m2": 0.698, "percent_of_channels_reflected": 53.0, "percent_that_must_reflect_for_want_of_a_channel_at_the_same_wavevector_of_this_cell": 12.0, "program's_estimate_of_the_k_sum's_error_in_the_conductance_percent": 0.7}, "PBEsol+SOC": {"specific_resistance_fOhm_m2": 1.49, "conductance_per_fOhm_m2": 0.3543, "perfect_crystal's_ballistic_conductance_per_fOhm_m2": 0.749, "percent_of_channels_reflected": 52.7, "percent_that_must_reflect_for_want_of_a_channel_at_the_same_wavevector_of_this_cell": 9.0, "program's_estimate_of_the_k_sum's_error_in_the_conductance_percent": 0.9}}, "clean_boundary's_specific_resistance_fOhm_m2": {"r²SCAN": 1.51, "PBEsol": 1.35, "LAK": 2.07, "PBEsol+SOC": 1.64}, "added_resistance_fOhm_m2": {"r²SCAN": -0.15, "PBEsol": -0.08, "LAK": -0.45, "PBEsol+SOC": -0.16}, "added_as_percent_of_the_clean": {"r²SCAN": -10, "PBEsol": -6, "LAK": -22, "PBEsol+SOC": -10}, "agreement": "All 4 methods with a value have it lower the resistance, by 6% to 22%.", "in_r²SCAN": {"guest's_neighbours_within_1.25_times_its_shortest_bonds_A": {"W": [2.04, 2.04, 2.06, 2.06, 2.23, 2.23]}, "widening_over_the_clean_boundary_A": 0.05, "grains'_slide_from_the_start_A": 0.04, "largest_change_in_a_distance_under_3.5_A_from_the_start_A": 0.01, "guest's_Bader_charge_e": -1.72}, "notes_on_the_results": {"doubts": ["The methods differ by more than twofold on what the guest adds, so its size is unsettled.", "In r²SCAN and PBEsol and LAK and PBEsol+SOC this cell or the clean one lacks the second, refined self-consistent run, so their difference is less sure."]}}, {"guests_per_nm2": 2.35, "guests'_spacing_along_their_rows_and_between_those_A": [5.5, 7.8], "doubts": ["Some of these results are doubtful; see the notes after them."], "results": {"r²SCAN": {"specific_resistance_fOhm_m2": 1.37, "conductance_per_fOhm_m2": 0.3828, "perfect_crystal's_ballistic_conductance_per_fOhm_m2": 0.803, "percent_of_channels_reflected": 52.3, "percent_that_must_reflect_for_want_of_a_channel_at_the_same_wavevector_of_this_cell": 14.0, "program's_estimate_of_the_k_sum's_error_in_the_conductance_percent": 0.7}, "PBEsol": {"specific_resistance_fOhm_m2": 1.29, "conductance_per_fOhm_m2": 0.4131, "perfect_crystal's_ballistic_conductance_per_fOhm_m2": 0.886, "percent_of_channels_reflected": 53.4, "percent_that_must_reflect_for_want_of_a_channel_at_the_same_wavevector_of_this_cell": 15.0, "program's_estimate_of_the_k_sum's_error_in_the_conductance_percent": 0.7}, "LAK": {"specific_resistance_fOhm_m2": 1.51, "conductance_per_fOhm_m2": 0.3395, "perfect_crystal's_ballistic_conductance_per_fOhm_m2": 0.699, "percent_of_channels_reflected": 51.4, "percent_that_must_reflect_for_want_of_a_channel_at_the_same_wavevector_of_this_cell": 14.0, "program's_estimate_of_the_k_sum's_error_in_the_conductance_percent": 0.7}, "PBEsol+SOC": {"specific_resistance_fOhm_m2": 1.53, "conductance_per_fOhm_m2": 0.3497, "perfect_crystal's_ballistic_conductance_per_fOhm_m2": 0.75, "percent_of_channels_reflected": 53.4, "percent_that_must_reflect_for_want_of_a_channel_at_the_same_wavevector_of_this_cell": 11.0, "program's_estimate_of_the_k_sum's_error_in_the_conductance_percent": 0.8}}, "clean_boundary's_specific_resistance_fOhm_m2": {"r²SCAN": 1.51, "PBEsol": 1.35, "LAK": 2.07, "PBEsol+SOC": 1.64}, "added_resistance_fOhm_m2": {"r²SCAN": -0.14, "PBEsol": -0.06, "LAK": -0.55, "PBEsol+SOC": -0.12}, "added_as_percent_of_the_clean": {"r²SCAN": -9, "PBEsol": -4, "LAK": -27, "PBEsol+SOC": -7}, "agreement": "All 4 methods with a value have it lower the resistance, by 4% to 27%.", "in_r²SCAN": {"guest's_neighbours_within_1.25_times_its_shortest_bonds_A": {"W": [2.04, 2.04, 2.06, 2.06, 2.21, 2.21]}, "widening_over_the_clean_boundary_A": 0.1, "grains'_slide_from_the_start_A": 0.14, "largest_change_in_a_distance_under_3.5_A_from_the_start_A": 0.09, "guest's_Bader_charge_e": -1.73}, "notes_on_the_results": {"doubts": ["The methods differ by more than twofold on what the guest adds, so its size is unsettled.", "In r²SCAN and PBEsol and LAK and PBEsol+SOC this cell or the clean one lacks the second, refined self-consistent run, so their difference is less sure."]}}, {"guests_per_nm2": 4.69, "guests'_spacing_along_their_rows_and_between_those_A": [2.7, 7.8], "doubts": ["Some of these results are doubtful; see the notes after them."], "results": {"r²SCAN": {"specific_resistance_fOhm_m2": 1.37, "conductance_per_fOhm_m2": 0.3824, "perfect_crystal's_ballistic_conductance_per_fOhm_m2": 0.803, "percent_of_channels_reflected": 52.4, "percent_that_must_reflect_for_want_of_a_channel_at_the_same_wavevector_of_this_cell": 17.0, "program's_estimate_of_the_k_sum's_error_in_the_conductance_percent": 0.7}, "PBEsol": {"specific_resistance_fOhm_m2": 1.29, "conductance_per_fOhm_m2": 0.4141, "perfect_crystal's_ballistic_conductance_per_fOhm_m2": 0.886, "percent_of_channels_reflected": 53.2, "percent_that_must_reflect_for_want_of_a_channel_at_the_same_wavevector_of_this_cell": 18.0, "program's_estimate_of_the_k_sum's_error_in_the_conductance_percent": 0.6}, "LAK": {"specific_resistance_fOhm_m2": 1.48, "conductance_per_fOhm_m2": 0.3439, "perfect_crystal's_ballistic_conductance_per_fOhm_m2": 0.699, "percent_of_channels_reflected": 50.8, "percent_that_must_reflect_for_want_of_a_channel_at_the_same_wavevector_of_this_cell": 16.0, "program's_estimate_of_the_k_sum's_error_in_the_conductance_percent": 0.7}, "PBEsol+SOC": {"specific_resistance_fOhm_m2": 1.56, "conductance_per_fOhm_m2": 0.3458, "perfect_crystal's_ballistic_conductance_per_fOhm_m2": 0.75, "percent_of_channels_reflected": 53.9, "percent_that_must_reflect_for_want_of_a_channel_at_the_same_wavevector_of_this_cell": 16.0, "program's_estimate_of_the_k_sum's_error_in_the_conductance_percent": 0.7}}, "clean_boundary's_specific_resistance_fOhm_m2": {"r²SCAN": 1.51, "PBEsol": 1.35, "LAK": 2.07, "PBEsol+SOC": 1.64}, "added_resistance_fOhm_m2": {"r²SCAN": -0.14, "PBEsol": -0.06, "LAK": -0.59, "PBEsol+SOC": -0.09}, "added_as_percent_of_the_clean": {"r²SCAN": -9, "PBEsol": -5, "LAK": -29, "PBEsol+SOC": -5}, "agreement": "All 4 methods with a value have it lower the resistance, by 5% to 29%.", "in_r²SCAN": {"guest's_neighbours_within_1.25_times_its_shortest_bonds_A": {"W": [2.07, 2.07, 2.09, 2.09, 2.2, 2.2]}, "widening_over_the_clean_boundary_A": 0.18, "grains'_slide_from_the_start_A": 0.22, "largest_change_in_a_distance_under_3.5_A_from_the_start_A": 0.15, "guest's_Bader_charge_e": -1.65}, "notes_on_the_results": {"doubts": ["The methods differ by more than twofold on what the guest adds, so its size is unsettled.", "In r²SCAN and PBEsol and LAK and PBEsol+SOC this cell or the clean one lacks the second, refined self-consistent run, so their difference is less sure."]}}], "the_boundary": {"about": "In r²SCAN, for the clean boundary in the periodic bicrystal. A bond joins atoms within 3.83 Å. An atom is disturbed if its neighbours lie, as a root mean square, over a tenth of the shortest bond from their places in either grain.", "lattice_constants_A": [3.169, 3.169, 3.169], "energy_J_m2": 0.885, "excess_volume_A3_per_A2": 0.08, "repeat's_area_A2": 21.3, "the_boundary's_plane_is": "no mirror or glide plane", "disturbed_atoms_per_nm2": 28.2, "net_bonds_missing_per_nm2": 9.4, "shortest_distances_A": {"bicrystal": {"W–W": 2.72}, "bulk": {"W–W": 2.74}}}, "structure_at_4.69_guests_per_nm2": {"guest's_place_among_the_atoms_between_counted_from_0": 15, "repeat_in_the_plane_A": [[7.7624, 0.0, 0.0], [0.0, 2.7444, 0.0]], "lower_crystal": {"fills_the_heights_below_A": 3.329, "vectors_A": [[0.0, -2.7444, 0.0], [2.5875, 0.9148, 0.0], [-1.2937, 0.9148, 2.2408]], "atoms_A": [["W", 6.47, 0.932, 6.691]]}, "atoms_between_A": [["W", 0.002, 0.018, 4.447], ["W", 2.589, 0.933, 4.446], ["W", 5.177, 1.847, 4.448], ["W", 6.473, 0.932, 6.69], ["W", 1.294, 1.847, 6.692], ["W", 3.882, 0.016, 6.693], ["W", 5.18, 1.849, 8.923], ["W", 2.584, 0.931, 8.93], ["W", 0.009, 0.016, 8.937], ["W", 3.875, 0.025, 11.135], ["W", 6.488, 0.923, 11.169], ["W", 1.294, 1.859, 11.196], ["W", 5.138, 1.746, 13.327], ["W", 2.617, 0.945, 13.432], ["W", 0.043, 0.122, 13.53], ["C", 5.937, 0.362, 14.668], ["W", 4.067, 0.124, 15.808], ["W", 1.492, 0.944, 15.908], ["W", 6.733, 1.744, 16.011], ["W", 2.818, 1.862, 18.141], ["W", 5.386, 0.928, 18.167], ["W", 0.237, 0.029, 18.202], ["W", 4.101, 0.02, 20.397], ["W", 1.526, 0.934, 20.404], ["W", 6.692, 1.853, 20.411], ["W", 5.401, 0.937, 22.649], ["W", 0.229, 0.021, 22.645], ["W", 2.817, 1.852, 22.646]], "upper_crystal": {"fills_the_heights_above_A": 23.767, "vectors_A": [[2.5875, -0.9148, 0.0], [0.0, 2.7444, 0.0], [-1.2937, -0.9148, 2.2408]], "atoms_A": [["W", 6.696, 1.851, 20.405]]}}, "run_times": ["r²SCAN relaxation between two leads, in our DFT code, 2 runs (45 to 46 atoms): 44 to 117 s each on 16 vCPUs (AMD EPYC, Intel Xeon 6975P-C).", "r²SCAN relaxation of a bicrystal and its third vector, in our DFT code, 2 runs (79 to 157 atoms): 16 to 22 s each on one H100.", "r²SCAN relaxation of a bicrystal and its third vector, in our DFT code, 2 runs (78 to 156 atoms): 49 to 190 s each on 32 vCPUs (AMD EPYC, Intel Xeon).", "r²SCAN relaxation between two leads, in our DFT code, 2 runs (91 to 181 atoms): 84 to 253 s each on 32 vCPUs (AMD EPYC).", "r²SCAN transmission in our DFT code, 2 runs (139 to 277 atoms): 266 to 696 s each on one H100.", "PBEsol transmission in our DFT code, 2 runs (139 to 277 atoms): 226 to 652 s each on one H100.", "LAK transmission in our DFT code, 2 runs (139 to 277 atoms): 286 to 1,201 s each on one H100.", "PBEsol+SOC transmission in our DFT code, 4 runs (69 to 277 atoms): 422 to 6,480 s each on one H100.", "r²SCAN transmission in our DFT code, 2 runs (69 to 70 atoms): 1,360 to 1,614 s each on 16 vCPUs (AMD EPYC).", "PBEsol transmission in our DFT code, 2 runs (69 to 70 atoms): 1,406 to 2,693 s each on 16 vCPUs (AMD EPYC, Intel Xeon 6975P-C).", "LAK transmission in our DFT code, 2 runs (69 to 70 atoms): 1,642 to 2,486 s each on 16 vCPUs (AMD EPYC).", "r²SCAN relaxation of a bicrystal and its third vector, in our DFT code, 2 runs (39 to 40 atoms): 46 to 105 s each on 16 vCPUs (AMD EPYC 9755, Intel Xeon)."]}